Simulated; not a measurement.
{"material": "amorphous SiO₂/largely crystalline HfO₂ with an oxide layer of 50% Ho and 50% Tl", "family": "dipole layers between amorphous silica and largely crystalline hafnia", "design": {"dopant": "Ho", "codopant": "Tl", "share": 50}, "added_cations_1e14_per_cm2": {"Ho": 3.63, "Tl": 3.63}, "method": "Learned potentials made this structure. NEP89 quenched the two films, and PET-MAD relaxed them, and then, with every mass set to 25 u, melted the middle of the stack at 5000 K, held it at 3200 K for 4.5 ps, cooled it to 1400 K in 9 ps and then to 100 K, and relaxed it. r²SCAN in our DFT code at 500 eV (PAW, Γ point, dipole correction) then relaxed it for up to 12 steps, towards 0.12 eV/Å. Atoms tagged 0 stayed where the potentials put them, and those tagged 2 moved as one body. The undoped stacks' and crystalline oxides' values were calculated beforehand in our DFT code, with the same PAW files. A threshold shift is the vacuum step of a blank, which is the same stack with a layer of HfO₂, less this stack's. The learned potential is poor for open 4f shells, so it melted Y in place of Ho, and only the DFT relaxation tells the two apart. There Ho is trivalent, with its 4f electrons held in the core, so their levels are left out of the gap.", "check_against_measurements": "This method missed its check: for six elements, differences between mean shifts were 0.32 V off, where 0.25 was allowed and predicting no change gives 0.44. That supports a large change's direction, and not its size. The other quantities are unchecked. No measured shift was compared for Ho. No measured shift was compared for Tl.", "limits": "There is no silicon channel, gate metal or fixed charge, and the layer was put at the interface by hand. The potentials have no explicit long-range electrostatics. PET-MAD's energies favour large dipoles more than r²SCAN's do, so it probably exaggerates differences between layers. The slab's free faces can set its gap. The melt's height is fixed by an assumed volume for each oxide, which the added thickness mostly repeats.", "note": "This is one small glass. Its step scatters from glass to glass by 0.6 to 1.2 V, depending on the layer, so only the mean of many is a prediction. A state's shares are as our DFT code divides it among the atoms, and another division would give other shares.", "caution": "Some of these results are doubtful; see the notes after them.", "zero_of_the_shifts": "The blank only adds HfO₂ to HfO₂, which should shift nothing, yet its vacuum step lies 0.26 ± 0.05 V from that of the stack with no layer, for an unknown cause. So the zero of these shifts is unsure by about that much, and those from the blank were mostly more negative than the measured ones.", "threshold_shift_of_all_cells_V": {"mean": -0.807, "standard_error": 0.076, "cells": 126, "mean_from_the_stack_with_no_layer": -0.536}, "r2SCAN": {"vacuum_step_hafnia_less_silica_eV": -0.231, "slab_gap_eV": 3.752, "highest_filled_state_shares": {"O": 0.58, "Si": 0.01, "Hf": 0.02, "Ho": 0.02, "Tl": 0.36}, "lowest_empty_state_shares": {"O": 0.43, "Si": 0.0, "Hf": 0.54, "Ho": 0.0, "Tl": 0.02}, "threshold_shift_V": -1.429, "largest_force_left_eV_per_angstrom": 0.11, "dopants": {"Ho": {"effective_coordination_number": 4.96, "oxygen_bond_angstrom": 2.255, "share_of_its_oxygens_on_Si": 0.44, "share_of_its_oxygens_on_Hf": 0.61}, "Tl": {"effective_coordination_number": 4.27, "oxygen_bond_angstrom": 2.724, "share_of_its_oxygens_on_Si": 0.59, "share_of_its_oxygens_on_Hf": 0.53}}, "Si_O_Si_bridges": 43, "oxygens_on_one_Si": 10, "O_O_bonds": 0}, "structure_from_the_learned_potentials": {"cell_angstrom": [10.5, 10.5, 29.0], "elements": "O O O O O O Si O O O O Si O Si O O O O O O Si Si O O O Si O O Si Si O O Si O O O Si Si O O O Si O Si O Si O O O O O Si Si Si O O Si Si O Si O Si O Si O O O Si O O O Si O Hf Hf O O Hf O Hf Hf O O Hf O O Hf O O O O O Hf Hf Hf O O O O O O Hf O Hf O O O Hf O Hf O Hf Hf Hf O O Hf O O O O O O Hf O O O O O O O O Hf O O O Hf Hf O O Hf Hf O O O Ho O Ho Tl Tl O Ho O O O O Ho Tl Tl O", "tags": "0111001010010010101010111001010000101100101101000110011100100100110111011222112211222222211111112221222212221112211111212111122211211221212221111111111111111111", "positions_angstrom": [[5.513, 0.102, 5.462], [9.501, 0.761, 9.727], [6.651, 5.766, 15.237], [6.455, 7.135, 10.255], [1.048, 9.253, 6.226], [4.401, 6.578, 8.351], [4.309, 3.437, 9.576], [0.268, 1.223, 5.421], [4.965, 0.227, 12.342], [9.171, 1.807, 7.407], [7.974, 6.078, 5.293], [2.7, 2.912, 14.425], [6.774, 4.021, 6.272], [9.333, 6.546, 8.035], [8.092, 0.061, 11.965], [2.059, 8.61, 8.54], [5.149, 7.827, 16.182], [5.366, 3.629, 8.353], [9.316, 6.62, 9.662], [2.837, 3.448, 8.913], [5.313, 7.567, 9.263], [8.251, 4.642, 6.072], [4.386, 4.564, 10.762], [8.163, 7.377, 12.129], [3.331, 1.972, 15.576], [6.03, 10.327, 8.477], [4.247, 4.987, 6.308], [4.556, 2.094, 10.414], [10.263, 1.562, 8.56], [2.758, 8.814, 9.99], [8.074, 7.434, 7.48], [4.642, 2.486, 6.054], [9.298, 1.867, 5.787], [9.106, 3.44, 5.35], [1.624, 1.879, 13.664], [2.879, 0.58, 5.961], [4.539, 0.559, 10.846], [1.541, 6.336, 11.335], [4.71, 0.629, 7.936], [7.489, 8.835, 5.366], [6.43, 3.979, 17.538], [4.408, 0.924, 6.346], [1.88, 7.893, 10.985], [0.669, 2.114, 12.346], [7.22, 0.104, 7.423], [3.934, 4.761, 12.33], [5.75, 8.758, 8.239], [9.016, 5.047, 7.461], [2.831, 7.26, 6.405], [0.061, 6.526, 11.952], [3.088, 10.375, 10.394], [1.318, 0.357, 6.342], [1.547, 7.996, 7.132], [1.489, 3.673, 9.813], [2.663, 5.777, 12.358], [1.419, 5.278, 10.096], [7.268, 7.373, 6.047], [4.265, 6.544, 6.729], [5.965, 10.497, 10.084], [5.257, 3.793, 6.74], [1.049, 0.831, 7.879], [6.012, 4.61, 14.304], [5.643, 7.14, 6.086], [7.098, 10.354, 5.811], [1.59, 2.844, 11.205], [4.237, 8.216, 10.303], [0.276, 7.023, 7.415], [9.49, 10.465, 11.15], [5.217, 5.42, 13.079], [0.22, 3.052, 9.049], [8.124, 0.929, 5.149], [9.416, 7.377, 11.139], [1.789, 4.098, 15.005], [0.418, 1.844, 23.42], [0.418, 7.099, 23.418], [5.671, 2.997, 23.842], [0.437, 1.587, 16.355], [6.073, 9.604, 16.068], [9.172, 8.249, 23.843], [9.169, 9.684, 22.314], [9.747, 1.436, 20.014], [9.408, 9.893, 20.218], [2.163, 8.247, 23.844], [7.418, 7.1, 23.423], [7.418, 0.595, 21.834], [3.917, 0.595, 21.832], [2.168, 4.433, 22.321], [5.669, 8.248, 23.851], [9.169, 5.806, 23.792], [5.685, 4.485, 20.197], [6.497, 9.528, 14.111], [3.277, 1.746, 18.097], [3.504, 8.175, 17.586], [9.101, 0.573, 16.865], [4.897, 2.54, 16.916], [2.488, 9.42, 16.337], [7.422, 3.321, 22.027], [3.918, 5.846, 21.836], [0.421, 5.838, 21.839], [8.642, 1.47, 15.132], [0.42, 3.312, 22.029], [3.918, 7.097, 23.423], [5.665, 0.557, 23.788], [2.167, 9.682, 22.313], [8.452, 1.596, 18.412], [0.418, 8.562, 22.02], [2.171, 5.804, 23.793], [5.67, 4.437, 22.317], [4.803, 9.827, 17.761], [4.385, 0.306, 19.476], [0.065, 10.0, 17.806], [5.668, 9.685, 22.319], [9.172, 4.435, 22.32], [7.018, 3.256, 19.284], [5.122, 6.734, 18.461], [8.93, 3.315, 20.17], [2.044, 3.383, 18.636], [5.64, 9.601, 20.263], [2.166, 2.994, 23.85], [6.877, 3.434, 13.685], [3.919, 3.32, 22.032], [7.842, 9.516, 16.829], [2.312, 4.48, 20.212], [3.949, 5.68, 19.722], [4.863, 4.078, 15.408], [9.167, 0.554, 23.787], [3.919, 8.568, 22.034], [0.418, 0.588, 21.835], [3.81, 4.356, 17.997], [5.652, 1.837, 18.92], [7.417, 5.847, 21.839], [3.123, 6.438, 16.436], [1.766, 0.472, 17.323], [9.169, 2.996, 23.847], [5.666, 5.806, 23.791], [0.954, 1.763, 19.158], [7.419, 1.851, 23.416], [1.111, 5.782, 16.391], [7.417, 8.569, 22.032], [2.167, 0.552, 23.785], [3.917, 1.847, 23.417], [5.12, 5.79, 16.669], [2.508, 9.822, 19.146], [10.021, 5.394, 15.289], [2.694, 7.208, 19.252], [6.547, 8.863, 11.986], [5.928, 1.176, 15.871], [10.113, 3.246, 14.964], [7.388, 4.858, 11.004], [8.719, 7.36, 14.905], [0.742, 4.297, 17.588], [0.583, 8.41, 19.262], [0.263, 0.58, 11.953], [3.62, 3.394, 13.137], [9.809, 8.917, 10.791], [0.495, 7.243, 17.519], [7.016, 1.254, 13.748], [2.642, 9.716, 13.765], [7.39, 8.053, 19.402], [9.919, 2.979, 12.803]]}, "structure_after_r2SCAN": {"cell_angstrom": [10.5, 10.5, 29.0], "elements": "O O O O O O Si O O O O Si O Si O O O O O O Si Si O O O Si O O Si Si O O Si O O O Si Si O O O Si O Si O Si O O O O O Si Si Si O O Si Si O Si O Si O Si O O O Si O O O Si O Hf Hf O O Hf O Hf Hf O O Hf O O Hf O O O O O Hf Hf Hf O O O O O O Hf O Hf O O O Hf O Hf O Hf Hf Hf O O Hf O O O O O O Hf O O O O O O O O Hf O O O Hf Hf O O Hf Hf O O O Ho O Ho Tl Tl O Ho O O O O Ho Tl Tl O", "tags": "0111001010010010101010111001010000101100101101000110011100100100110111011222112211222222211111112221222212221112211111212111122211211221212221111111111111111111", "positions_angstrom": [[5.513, 0.102, 5.462], [9.512, 0.742, 9.714], [6.867, 5.605, 15.117], [6.485, 7.11, 10.221], [1.048, 9.253, 6.226], [4.401, 6.578, 8.351], [4.31, 3.424, 9.573], [0.268, 1.223, 5.421], [5.013, 0.192, 12.339], [9.171, 1.807, 7.407], [7.974, 6.078, 5.293], [2.861, 2.77, 14.362], [6.774, 4.021, 6.272], [9.333, 6.546, 8.035], [8.157, 0.008, 11.939], [2.059, 8.61, 8.54], [5.357, 7.677, 16.086], [5.366, 3.629, 8.353], [9.346, 6.586, 9.654], [2.837, 3.448, 8.913], [5.329, 7.557, 9.26], [8.251, 4.642, 6.072], [4.411, 4.561, 10.738], [8.193, 7.355, 12.089], [3.542, 1.828, 15.476], [6.03, 10.327, 8.477], [4.247, 4.987, 6.308], [4.567, 2.076, 10.398], [10.263, 1.562, 8.56], [2.78, 8.797, 9.991], [8.074, 7.434, 7.48], [4.642, 2.486, 6.054], [9.298, 1.867, 5.787], [9.106, 3.44, 5.35], [1.794, 1.735, 13.594], [2.879, 0.58, 5.961], [4.568, 0.546, 10.856], [1.578, 6.3, 11.352], [4.71, 0.629, 7.936], [7.489, 8.835, 5.366], [6.678, 3.788, 17.429], [4.408, 0.924, 6.346], [1.921, 7.843, 10.968], [0.784, 2.018, 12.334], [7.22, 0.104, 7.423], [3.994, 4.725, 12.316], [5.75, 8.758, 8.239], [9.016, 5.047, 7.461], [2.831, 7.26, 6.405], [0.097, 6.515, 11.964], [3.115, 10.358, 10.393], [1.318, 0.357, 6.342], [1.547, 7.996, 7.132], [1.498, 3.637, 9.822], [2.707, 5.733, 12.37], [1.422, 5.231, 10.131], [7.268, 7.373, 6.047], [4.265, 6.544, 6.729], [5.994, 10.5, 10.078], [5.257, 3.793, 6.74], [1.049, 0.831, 7.879], [6.153, 4.488, 14.193], [5.643, 7.14, 6.086], [7.098, 10.354, 5.811], [1.655, 2.757, 11.168], [4.264, 8.21, 10.303], [0.276, 7.023, 7.415], [9.548, 10.421, 11.12], [5.288, 5.366, 13.054], [0.214, 3.048, 9.056], [8.124, 0.929, 5.149], [9.457, 7.349, 11.123], [1.96, 3.942, 14.975], [0.686, 1.649, 23.313], [0.686, 6.904, 23.311], [5.939, 2.802, 23.735], [0.648, 1.443, 16.271], [6.254, 9.464, 16.005], [9.44, 8.054, 23.736], [9.437, 9.489, 22.207], [9.986, 1.267, 19.94], [9.668, 9.702, 20.108], [2.431, 8.052, 23.737], [7.686, 6.905, 23.316], [7.686, 0.4, 21.727], [4.185, 0.4, 21.724], [2.436, 4.238, 22.214], [5.937, 8.053, 23.744], [9.437, 5.611, 23.685], [5.928, 4.296, 20.086], [6.624, 9.436, 14.035], [3.503, 1.584, 18.019], [3.703, 8.006, 17.503], [9.325, 0.41, 16.779], [5.103, 2.406, 16.852], [2.726, 9.296, 16.247], [7.69, 3.126, 21.92], [4.186, 5.651, 21.729], [0.689, 5.643, 21.732], [8.813, 1.4, 15.094], [0.688, 3.117, 21.922], [4.186, 6.902, 23.316], [5.933, 0.362, 23.681], [2.435, 9.487, 22.206], [8.686, 1.403, 18.338], [0.686, 8.367, 21.913], [2.439, 5.61, 23.686], [5.938, 4.242, 22.21], [5.013, 9.66, 17.686], [4.624, 0.14, 19.403], [0.289, 9.836, 17.704], [5.936, 9.49, 22.212], [9.44, 4.24, 22.213], [7.268, 3.085, 19.178], [5.352, 6.571, 18.364], [9.192, 3.153, 20.057], [2.27, 3.23, 18.53], [5.902, 9.434, 20.151], [2.434, 2.799, 23.742], [6.947, 3.311, 13.483], [4.187, 3.125, 21.925], [8.045, 9.378, 16.706], [2.583, 4.27, 20.116], [4.196, 5.501, 19.625], [5.06, 3.937, 15.326], [9.435, 0.359, 23.68], [4.187, 8.373, 21.927], [0.686, 0.393, 21.728], [4.035, 4.193, 17.877], [5.881, 1.671, 18.836], [7.685, 5.652, 21.732], [3.332, 6.29, 16.346], [1.977, 0.326, 17.248], [9.437, 2.801, 23.74], [5.934, 5.611, 23.684], [1.169, 1.612, 19.05], [7.687, 1.656, 23.309], [1.317, 5.652, 16.323], [7.685, 8.374, 21.925], [2.435, 0.357, 23.678], [4.185, 1.652, 23.31], [5.34, 5.658, 16.568], [2.717, 9.652, 19.053], [10.209, 5.274, 15.246], [2.934, 7.032, 19.179], [6.611, 8.855, 11.956], [6.122, 1.038, 15.794], [10.3, 3.133, 14.973], [7.402, 4.82, 10.957], [8.91, 7.21, 14.791], [0.949, 4.18, 17.536], [0.83, 8.292, 19.188], [0.335, 0.505, 11.913], [3.717, 3.324, 13.064], [9.855, 8.877, 10.738], [0.774, 7.142, 17.441], [7.186, 1.17, 13.751], [2.828, 9.642, 13.736], [7.664, 7.887, 19.308], [10.073, 2.904, 12.841]]}, "notes_on_the_results": {"known_limit": "Where our DFT code holds a lanthanide's 4f shell in the core, it uses pslibrary's PAW files with an added f projector. That projector was set by agreement with VASP, so a repeat in VASP isn't wholly independent. "}, "run_times": ["melt and quench of 2 cells with the learned potential PET-MAD, 64 runs (160 atoms): 2,707 to 10,926 s each on 4 vCPUs (AMD EPYC, Intel Xeon).", "r²SCAN relaxation in our DFT code, 126 runs (160 atoms): 123 to 1,698 s each on 16 vCPUs (AMD EPYC, Intel Xeon).", "HSE06 single point in our DFT code, 4 runs (160 atoms): 469 to 783 s each on 16 vCPUs (AMD EPYC, Intel Xeon)."]}